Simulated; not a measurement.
{"formula": "Li7OsO6", "space_group": "P1", "property": "refractive index and optical absorption", "method": {"name": "r²SCAN by independent particles, moved to HSE06's gap, without excitons, local fields, phonons or spin–orbit coupling", "program": "dft", "known_error": "We have no test on magnets, and in our tests on 54 other crystals with direct gaps over 1.2 eV, it missed the refractive index measured below the gap by 3% on average."}, "notes": ["In a magnet one shift for all transitions is crude, and those within an ion's own shell, which colour many such crystals, are missing. If p, d or f levels of Os form a band edge, spin–orbit coupling mixes them, which can brighten a weak or forbidden transition, though not one that parity forbids, and can shrink the spread between polarisations.", "Spin–orbit coupling, which is left out, may change the gap and this spectrum.", "The onsets share the error of HSE06's gap. In our one test on a magnet of a 4d or 5d metal HSE06's gap was about 2 eV wider than the measured one, and in 44 magnetic insulators of 3d metals it missed by 0.7 eV on average.", "The remaining notes are on the crystal's structure and ground state.", "With spin–orbit coupling a gap in r²SCAN is usually too narrow, so it needn't be nearer the real one than the gap without.", "The magnetic orders were compared without spin–orbit coupling, which is strong on Os, and can change which is lowest.", "r²SCAN can choose the wrong magnetic order, or give one to a crystal that really has none."], "caution": "The crystal's structure or ground state is in some doubt; see the notes after the results.", "values": {"refractive_index_at_long_wavelengths": 1.94, "electronic_permittivity": 3.77, "refractive_index_at_589_nm": 2.02, "refractive_index_at_589_nm_by_polarisation": {"at 18° from b": 1.98, "at 17° from c": 2.01, "at 46° from a": 2.06}, "birefringence_at_long_wavelengths": 0.051, "birefringence_at_589_nm": 0.077, "abbe_number": 13, "onset_of_direct_absorption_at_1_per_μm_eV": 2.9, "onset_above_band_gap_eV": 0.07, "onset_of_direct_absorption_at_10_per_μm_eV": 3.11, "direct_absorption_at_589_nm_per_μm": 0, "efficiency_of_an_ideal_solar_cell_0.5_μm_thick_by_direct_absorption_percent": 5.0}, "structure": {"cell": {"a": 5.28, "b": 5.368, "c": 5.767, "alpha": 90.95, "beta": 115.86, "gamma": 119.41}, "sites": [["Li", "1a", 0, 0, 0], ["Li", "1a", 0.04, 0.8528, 0.4264], ["Li", "1a", 0.1495, 0.2544, 0.7283], ["Li", "1a", 0.4512, 0.7512, 0.01], ["Li", "1a", 0.5921, 0.1297, 0.3782], ["Li", "1a", 0.6836, 0.3518, 0.0047], ["Li", "1a", 0.8959, 0.5978, 0.7419], ["Os", "1a", 0.3036, 0.5039, 0.3846], ["O", "1a", 0.1412, 0.7271, 0.1428], ["O", "1a", 0.1566, 0.5846, 0.6199], ["O", "1a", 0.4159, 0.3953, 0.1248], ["O", "1a", 0.4509, 0.2766, 0.6116], ["O", "1a", 0.768, 0.8648, 0.6053], ["O", "1a", 0.8484, 0.1288, 0.1793]], "relaxed_in": "r²SCAN", "starting_structure": "a calculated one from the Materials Project"}, "ground_state": {"method": "r²SCAN", "program": "dft", "energy_above_hull_meV_per_atom": 2, "magnetic_order": "antiferromagnetic"}, "notes_on_the_results": {"notes": ["Every transition is moved up by 1.29 eV, which makes the least direct gap 2.89 eV, as in HSE06. The band gap in HSE06 is 2.83 eV, and without phonons nothing is absorbed between the two.", "The transition across r²SCAN's least direct gap is weak: its Kane energy 2|p|²/m is 0.06 eV, as a mean over polarisations. No transition at that point up to 3.0 eV higher has a mean Kane energy of 1 eV.", "Some polarisation reaches 1 per μm at 2.89 eV, and at 2.98 eV all of them do, a spread of 0.08 eV. The first polarisation lies at 25° from a and the last nearly perpendicular to the ab plane, 80° apart.", "Up to 10 eV, the mean ε₂, smoothed by 0.1 eV, has peaks of 1.6 at 3.2 eV, 5.0 at 5.3 eV, 0.89 at 6.9 eV and 5.3 at 8.5 eV.", "Sunlight (AM1.5G) offers 2.8 mA/cm² above the band gap of 2.83 eV, of which a film 500 nm thick on a mirror, with no reflection at its front, absorbs 2.1 by direct transitions. With only the radiative loss of a perfect absorber with that gap, a film's efficiency would be 5.0%.", "The remaining notes are on the crystal's structure and ground state.", "Without a U, the gap in r²SCAN of a compound with moments on an open d shell can be several times too narrow."]}, "run_times": {"this_property": ["HSE06 single point with band energies (28 atoms, 36 k-points, bands at 8 k-points, spin-polarised): 71 s on 16 vCPUs (AMD EPYC).", "r²SCAN single point with independent-particle optics (28 atoms, 196 k-points, 147 bands, k·p interpolation between the k-points, spin-polarised): 5.8 min on 16 vCPUs (Intel Xeon).", "r²SCAN single point with independent-particle optics (28 atoms, 196 k-points, 1 k-point for the optics, 46 empty bands, spin-polarised): 53 s on 16 vCPUs (AMD EPYC).", "Together these used 2.1 vCPU-hours."]}}